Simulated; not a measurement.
{"formula": "NiTiVS4", "space_group": "Cm", "property": "band gap and magnetic moments under pressure", "method": {"name": "r²SCAN, from cells of slightly less and more volume with the shape and atoms relaxed, at 0 K", "program": "dft", "known_error": "In our tests of r²SCAN on nine mostly stiff crystals without moments, the gap's dE/d ln V was on average 1.0 eV from the measured one and its dE/dP 7 meV per GPa, though a soft crystal's error per GPa can be many times that, and those tests say nothing of a magnet's slopes."}, "notes": ["The remaining notes are on the crystal's structure and ground state.", "r²SCAN's large moments can open a gap in a chalcogenide or pnictide of Fe, Co or Ni that is really a metal, as FeSe is, though a real gap may also be over twice as wide.", "r²SCAN can choose the wrong magnetic order, or give one to a crystal that really has none."], "caution": "The crystal's structure or ground state is in some doubt; see the notes after the results.", "structure": {"cell": {"a": 12.567, "b": 3.399, "c": 5.973, "beta": 116.31}, "sites": [["Ni", "2a", 0, 0, 0], ["Ti", "2a", 0.257, 0, 0.286], ["V", "2a", 0.7379, 0, 0.7022], ["S", "2a", 0.1128, 0, 0.4362], ["S", "2a", 0.3665, 0, 0.0151], ["S", "2a", 0.6313, 0, 0.9679], ["S", "2a", 0.884, 0, 0.5468]], "relaxed_in": "r²SCAN", "starting_structure": "a calculated one from the Open Quantum Materials Database"}, "values": {"gap_slope_with_pressure_meV_per_GPa": -16.3, "gap_slope_with_log_volume_eV": 1.32, "least_direct_gap_slope_with_log_volume_eV": 1.21, "log_moment_slope_with_log_volume": 0.86, "hydrostatic_bulk_modulus_GPa": 81.2}, "ground_state": {"method": "r²SCAN", "program": "dft", "energy_above_hull_meV_per_atom": 5, "band_gap_eV": 0.1, "magnetic_order": "antiferromagnetic"}, "notes_on_the_results": {"notes": ["With 1% less and more volume (steps of 0.01 in ln V), and the shape and atoms relaxed, in the same magnetic order, the pressure changes by +0.83 and −0.79 GPa, which is a bulk modulus of 81.2 GPa. Each 1% of volume changes a by 0.36%, b by 0.32% and c by 0.33%, and the angles too.", "The r²SCAN gap changes by −13 meV when squeezed and by +13 meV when stretched, so dE/d ln V is 1.32 eV and dE/dP is −16.3 meV per GPa.", "The least direct gap changes by −13 meV when squeezed and by +12 meV when stretched, so its dE/d ln V is 1.21 eV and its dE/dP is −14.9 meV per GPa.", "The integral of the spin density's size, which is 0.58 μB per atom, changes by −0.88% when squeezed and by +0.85% when stretched, so d ln m/d ln V is 0.86.", "The remaining notes are on the crystal's structure and ground state.", "In its magnetic order, a distortion shifts atoms by up to 0.01 Å, which is averaged out in the structure that is given."]}, "run_times": {"this_property": ["r²SCAN relaxation in a fixed cell, 9 runs (14 atoms, 180 k-points, spin-polarised): from 60 s (1 step) to 2.0 min (4 steps) on 16 vCPUs (Intel Xeon), summing to 13 min.", "r²SCAN single point with band energies, 3 runs (14 atoms, 180 k-points, spin-polarised): from 61 s (bands at 263 k-points) to 98 s (bands at 343 k-points) on 16 vCPUs (Intel Xeon), summing to 4.2 min.", "Together these used 4.7 vCPU-hours."]}}